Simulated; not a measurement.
{"formula": "Hf3CoIr2", "space_group": "Cmmm", "property": "relaxed structure and formation energy", "method": {"name": "r²SCAN", "program": "dft", "known_error": "On magnetic metals in our tests, it missed measured formation enthalpies by 0.08 eV per atom and volumes by 2% on average. Its competing phases and elements may have used any of our builds. Put on one zero, their energies agreed within 0.13 meV per atom in nine of ten, but about one magnetic run in fifty ended in another state."}, "notes": ["The values with spin–orbit coupling rest on a further run, with no atom moved and the spins started along c. All the others leave it out.", "The hull is built from a list of measured and predicted phases of these elements, in the same method. Most of those were relaxed by a learned potential and then loosely by DFT, which in a few left the potential's cell as it was.", "In our tests the cohesive energies of 22 transition metals missed by 0.4 eV per atom on average, and a compound carries its elements' errors in proportion.", "The states at the Fermi level are averaged over about 0.1 eV.", "A label such as Hf1 counts that element's sites, in the structure's order.", "The formation energy is relative to hcp Hf, ferromagnetic fcc Co (lower in r²SCAN than its usual form) and fcc Ir.", "Our list of phases has no other structure of this formula, so none was compared.", "r²SCAN puts the magnetic metals Cr, Fe and Co too low in energy beside many of their compounds, so one that has been made can seem unstable, most of all where that element is among its competing phases. In our tests, the formation energies of CoSb, Co₂P, Zr₂Co, HfCo₂, FeGe, FeSi and Cr₃Si lay about 0.1 to 0.2 eV per atom above measured ones, but those of Pt's alloys with Cr or Fe (CrPt₃, FePt, FePt₃ and Fe₃Pt) lay about as far below.", "r²SCAN can give a metal moments that are too large, or that the real one lacks, and can choose the wrong order."], "caution": "Some of these results are doubtful; see the notes after them.", "values": {"formation_energy_eV_per_atom": -0.812, "energy_above_hull_meV_per_atom": 33, "cohesive_energy_eV_per_atom": 7.16, "band_gap_eV": 0.0, "states_at_fermi_level_per_eV_per_atom": 0.43, "unenhanced_sommerfeld_coefficient_mJ_per_K2_per_mol_of_atoms": 1.01, "density_g_per_cm3": 15.96, "volume_Å3_per_atom": 16.98, "magnetic_order": "antiferromagnetic", "kind_of_order_is_decided_in_this_method": true, "net_moment_μB_per_formula_unit": 0.0, "formation_energy_with_spin_orbit_eV_per_atom": -0.819, "band_gap_with_spin_orbit_eV": 0.0, "states_at_fermi_level_with_spin_orbit_per_eV_per_atom": 0.43, "dimensions_of_bonding": 3, "is_polar": false, "nearest_neighbours_Å": {"Hf–Co": 2.75, "Hf–Ir": 2.79}, "neighbours": {"Hf1": "6 Ir (2 at 2.79, 2 at 2.80 and 2 at 2.82 Å), 2 Co at 2.80 Å and 6 Hf (5 at 3.24 and 1 at 3.32 Å)", "Hf2": "3 Co (1 at 2.75 and 2 at 2.78 Å), 5 Ir at 2.80 to 2.85 Å and 6 Hf at 3.18 to 3.37 Å", "Co": "8 Hf (2 at 2.75, 4 at 2.78 and 2 at 2.80 Å), 2 Co at 3.20 Å and 4 Ir (2 at 3.22 and 2 at 3.28 Å)", "Ir1": "8 Hf (4 at 2.79 and 4 at 2.80 Å), 4 Co at 3.22 Å and 2 Ir at 3.28 Å", "Ir2": "8 Hf (4 at 2.82 and 4 at 2.85 Å) and 6 Ir (4 at 3.20 and 2 at 3.28 Å)", "Ir3": "8 Hf (2 at 2.80, 2 at 2.82 and 4 at 2.83 Å), 4 Ir (2 at 3.20 and 2 at 3.24 Å) and 2 Co at 3.28 Å"}, "lowest_mixture_of_other_formulas": [{"formula": "Hf2CoIr", "space_group": "Fm-3m", "share_of_atoms": 0.667, "formation_energy_eV_per_atom": -0.741, "structure_is_from": "the Materials Project"}, {"formula": "HfIr", "space_group": "Cmcm", "share_of_atoms": 0.333, "formation_energy_eV_per_atom": -1.053, "structure_is_by_analogy": true}], "energy_above_that_mixture_meV_per_atom": 33}, "structure": {"cell": {"a": 4.548, "b": 13.648, "c": 6.564}, "sites": [["Hf", "4k", 0, 0, 0.2469], ["Hf", "8n", 0, 0.3314, 0.2433], ["Co", "4i", 0, 0.1674, 0], ["Ir", "2b", 0.5, 0, 0], ["Ir", "2c", 0.5, 0, 0.5], ["Ir", "4j", 0, 0.1653, 0.5]], "relaxed_in": "r²SCAN", "before_relaxation": {"source": "a calculated one from the Alexandria database", "space_group": "Cmmm", "cell": {"a": 4.535, "b": 13.923, "c": 6.478}, "sites": [["Hf", "4k", 0, 0, 0.2481], ["Hf", "8n", 0, 0.3306, 0.2392], ["Co", "4i", 0, 0.1492, 0], ["Ir", "2b", 0.5, 0, 0], ["Ir", "2c", 0.5, 0, 0.5], ["Ir", "4j", 0, 0.1662, 0.5]]}}, "notes_on_the_results": {"notes": ["DFT reaches this structure both by itself and after a learned potential has taken the relaxation's first steps. No distortion of lower symmetry was looked for, except any that an order of spins or orbitals brings, so the crystal may be unstable against one.", "In its magnetic order, a distortion strains the crystal by up to 2.0%, which is averaged out in the structure that is given."]}, "run_times": {"relaxation_and_ground_state": ["The learned potential PET-OMat, first guess at the structure, which DFT may not use (12 atoms): 12 s on 4 vCPUs (AMD EPYC).", "r²SCAN single point, 3 runs (12 atoms): from 24 s (216 k-points, light settings) to 34 s (48 k-points, spin-polarised) on 4 vCPUs (Intel Xeon), summing to 91 s.", "r²SCAN single point, 18 runs (spin-polarised): from 17 s (12 atoms, 216 k-points, light settings) to 2.0 min (24 atoms, 120 k-points, light settings) on 16 vCPUs (Intel Xeon), summing to 15 min.", "r²SCAN relaxation, 5 runs (spin-polarised): from 20 s (12 atoms, 72 k-points, 5 steps) to 5.0 min (24 atoms, 240 k-points, 5 steps) on 16 vCPUs (Intel Xeon), summing to 12 min.", "r²SCAN single point with band energies (24 atoms, 240 k-points, bands at 188 k-points, spin-polarised): 7.1 min on 16 vCPUs (Intel Xeon).", "r²SCAN single point with density of states (24 atoms, 48 k-points, 384-point k-mesh for the density of states, spin-polarised): 69 s on 16 vCPUs (Intel Xeon).", "r²SCAN+SOC single point with density of states (24 atoms, 48 k-points, 384-point k-mesh for the density of states): 7.6 min on 16 vCPUs (Intel Xeon).", "Together these used 12 vCPU-hours."]}}